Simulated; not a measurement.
{"formula": "La2MgCo", "space_group": "C2/m", "property": "surface energy and work function", "of": {"face": "(1 0 0)", "termination": "Mg, with La at 2.00 Å beneath it as cut"}, "method": {"name": "r²SCAN on a slab", "program": "dft", "known_error": "In our r²SCAN tests, work functions were 0.2 eV too low on average and up to 0.7 (37 faces of 16 crystals), and five elements' mean surface energies within 21% of measurement; compounds' are untested."}, "notes": ["The surface stress is rough: in our test on one face of a metal, it went from 0.8 to 1.9 N/m with the mesh and the thickness.", "The cut breaks 3.6 Mg–Mg (3.29 Å) bonds per nm², for the two new faces together.", "The slab is bare and stoichiometric. A learned potential (PET-OMat) chose its cut and starting positions, from which r²SCAN relaxed it. A reconstruction may have been missed, and no other thickness was tried.", "The remaining notes are on the crystal's structure and ground state.", "r²SCAN puts the magnetic metals Cr, Fe and Co too low in energy beside many of their compounds, so one that has been made can seem unstable, most of all where that element is among its competing phases."], "caution": "Some of these results are doubtful; see the notes after them.", "structure": {"cell": {"a": 17.212, "b": 3.813, "c": 7.38, "beta": 113.1}, "sites": [["La", "4i", 0.137, 0, 0.1162], ["La", "4i", 0.1616, 0, 0.6527], ["Mg", "4i", 0.4892, 0, 0.2682], ["Co", "4i", 0.3144, 0, 0.0755]], "relaxed_in": "r²SCAN", "starting_structure": "a calculated one from the Alexandria database", "slab": {"atoms": 16, "thickness_A": 15.8, "surface_cell": {"a": 3.81, "b": 7.38, "gamma": 90.0}}}, "values": {"surface_energy_J_per_m2": 0.78, "work_function_eV": 3.53, "tensile_surface_stress_averaged_over_directions_N_per_m": 0.0, "outer_atoms_move_out_from_slab_middle_A": {"Mg": -0.22}}, "ground_state": {"method": "r²SCAN", "program": "dft", "energy_above_hull_meV_per_atom": 76, "magnetic_order": "none"}, "notes_on_the_results": {"notes": ["Relaxing moves Mg atoms by up to 1.1 Å, so the values are of a face that has rearranged, and may no longer end as it was cut.", "Another cut of this face gives 0.77 J/m², as the mean of its two sides.", "The remaining notes are on the crystal's structure and ground state.", "Started from a learned potential's guess instead, DFT relaxes the crystal into another form, with space group C2/m and 28.38 Å³ per atom, which is 24 meV per atom lower.", "Another structure of this formula, one from Alexandria in space group C2/m too, with much the same sites, lies 23 meV per atom below the crystal."]}, "run_times": {"this_property": ["The learned potential PET-OMat, first guess at the structure, which DFT may not use (8 atoms): 14 s on 4 vCPUs (AMD EPYC).", "The learned potential PET-OMat, screening and relaxations of candidate slabs, 3 runs (at most 112 atoms): from 19 s (1 face) to 3.5 min (15 faces) on 16 vCPUs, summing to 4.5 min.", "r²SCAN relaxation in a fixed cell, 5 runs (cell with vacuum): from 24 s (16 atoms, 40 k-points, 5 steps) to 2.1 min (32 atoms, 30 k-points, 6 steps) on 16 vCPUs (AMD EPYC), summing to 4.7 min.", "r²SCAN single point, 9 runs: from 29 s (16 atoms, 120 k-points, cell with vacuum) to 1.8 min (32 atoms, 60 k-points, cell with vacuum) on 16 vCPUs, summing to 7.9 min.", "Together these used 4.6 vCPU-hours.", "These runs were for 5 cuts of its faces together."]}}